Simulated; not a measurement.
{"series": "A radical breaks one of a surface atom's bonds (the surface: Si₀.₅Ge₀.₅(100)-(2×1), with one Cl on each dimer atom; the site: 1; the bond: to *GeCl (a dimer bond); the atom's end groups: Cl; the atom's bonds to the solid: 3; the atom that the radical attacks: the reacting one)", "what_changes": "the etchant", "about": "These values are gathered from the members' own records, and the series may have further members that aren't given here. A pair of members is compared in the methods that have both. The methods disagree on it if two put it in opposite orders, each by more than any stated margin, and it's otherwise too close to tell if one is within that margin. Signs are counted likewise. A percentage is null where the mean size is within the margin. Agreement between methods doesn't show that they're right.", "quantities": [{"quantity": "the reaction energy, in eV", "methods_and_checks": ["Plane-wave PAW DFT on slabs in the DFT code, with no zero-point terms. A learned potential proposed the structures, r²SCAN+rVV10 converged them, and any other method is a single point on those. For five abstractions of H from silanes and germane by H or Br atoms in the gas, whose measured activation energies are 0.03 to 0.22 eV, r²SCAN+rVV10 and HSE06-D3(BJ) gave no barrier, and CCSD(T) on r²SCAN+rVV10's paths was 67% too low, so all missed our mark. The highest step of one atom's removal didn't predict the measured activation energies of eight whole etches of Si and SiO₂, and missed our mark. Three of those, all by halogens or their atoms, had a stage for which no path to a stable product was found, and the other five were off by 0.8 eV on average (about 80%). RPBE has no dispersion term, so can put a state that dispersion binds, as it does a large adsorbed molecule, far too high. The methods' agreement is therefore also counted without it. A value “on a cluster” is a hybrid's on the slab, corrected to the named method on a cluster that is cut from it, and so isn't independent of that hybrid's."], "members": [{"member": "Cl", "note": "Its own record lists a doubt.", "r²SCAN+rVV10": -1.91, "HSE06-D3(BJ)": -1.87, "rev-vdW-DF2": -1.91, "RPBE": -1.1, "ωB97M-V on a cluster": -1.92}, {"member": "H", "note": "Its own record lists a doubt. It's to the lowest product found. The path's own is -1.37 eV in r²SCAN+rVV10.", "r²SCAN+rVV10": -1.52, "HSE06-D3(BJ)": -1.44, "rev-vdW-DF2": -1.63, "RPBE": -1.27, "ωB97M-V on a cluster": -1.57}], "agreement": {"margin": 0.03, "all methods but RPBE and ωB97M-V on a cluster": {"on_each_member's_sign": {"agree": 2, "disagree": 0}, "on_each_pair's_order": {"agree": 1, "disagree": 0}}, "all methods": {"on_each_member's_sign": {"agree": 2, "disagree": 0}, "on_each_pair's_order": {"agree": 0, "disagree": 1}}, "HSE06-D3(BJ) against r²SCAN+rVV10": {"on_each_member's_sign": {"agree": 2, "disagree": 0}, "on_each_pair's_order": {"agree": 1, "disagree": 0}, "mean_difference": 0.06, "mean_absolute_difference_as_percent_of_the_mean_size": 3.5, "mean_absolute_difference_in_changes_between_members_as_percent_of_their_mean_size": 10.3}, "rev-vdW-DF2 against r²SCAN+rVV10": {"on_each_member's_sign": {"agree": 2, "disagree": 0}, "on_each_pair's_order": {"agree": 1, "disagree": 0}, "mean_difference": -0.055, "mean_absolute_difference_as_percent_of_the_mean_size": 3.2, "mean_absolute_difference_in_changes_between_members_as_percent_of_their_mean_size": 28.2}, "RPBE against r²SCAN+rVV10": {"on_each_member's_sign": {"agree": 2, "disagree": 0}, "on_each_pair's_order": {"agree": 0, "disagree": 1}, "mean_difference": 0.53, "mean_absolute_difference_as_percent_of_the_mean_size": 30.9, "mean_absolute_difference_in_changes_between_members_as_percent_of_their_mean_size": 143.6}, "ωB97M-V on a cluster against r²SCAN+rVV10": {"on_each_member's_sign": {"agree": 2, "disagree": 0}, "on_each_pair's_order": {"agree": 1, "disagree": 0}, "mean_difference": -0.03, "mean_absolute_difference_as_percent_of_the_mean_size": 1.7, "mean_absolute_difference_in_changes_between_members_as_percent_of_their_mean_size": 10.3}}}]}